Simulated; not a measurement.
{"formula": "BiNiO3", "space_group": "P2_1/m", "property": "vacancy", "of": {"defect": "O vacancy", "site": ["O", "2e", 0.8515, 0.25, 0.0304], "charge": 0}, "method": {"name": "r²SCAN+U (U = 2.4 eV on Ni) supercell, relaxed in a fixed cell", "program": "dft", "known_error": ""}, "notes": ["It is in an antiferromagnetic supercell of 80 atoms that repeats every 10.6 Å.", "With a U, the energy of elemental O has a shift that is fitted to measured formation enthalpies.", "In the compound the chemical potential of O is at most its element's, and wherever it is lower, the vacancy costs less by as much.", "Only the neutral defect was calculated, though in a crystal with a gap a charged one may cost less.", "An element's sites are numbered in the order in which the structure lists them.", "The values leave out spin–orbit coupling.", "The remaining notes are on the crystal's structure and ground state.", "In our tests on oxides of divalent Mn or Ni, the gap in r²SCAN with a U was mostly too narrow, by up to 1.8 eV.", "r²SCAN+U can choose the wrong magnetic order, or give one to a crystal that really has none."], "caution": "Some of these results are doubtful; see the notes after them.", "structure": {"cell": {"a": 5.318, "b": 7.748, "c": 5.621, "beta": 90.49}, "sites": [["Bi", "2e", 0.0173, 0.25, 0.449], ["Bi", "2e", 0.4704, 0.25, 0.9333], ["Ni", "2a", 0, 0, 0], ["Ni", "2d", 0.5, 0, 0.5], ["O", "2e", 0.6121, 0.25, 0.5728], ["O", "2e", 0.8515, 0.25, 0.0304], ["O", "4f", 0.199, 0.0685, 0.7061], ["O", "4f", 0.3207, 0.0668, 0.1816]], "relaxed_in": "r²SCAN+U (U = 2.4 eV on Ni)", "starting_structure": "a calculated one from the Materials Project"}, "values": {"formation_energy_with_its_atom_put_in_its_element_eV": 1.23, "element_as": "O₂'s fitted energy", "change_of_net_moment_muB": 0.0}, "ground_state": {"method": "r²SCAN+U", "program": "dft", "energy_above_hull_meV_per_atom": 33, "magnetic_order": "antiferromagnetic"}, "notes_on_the_results": {"notes": ["Of the sites that DFT relaxed, the cheapest is O2.", "Relaxing moves the nearest atoms: 2 Bi by 0.02 Å inwards; 2 Ni by 0.20 Å outwards.", "The crystal's gap in r²SCAN+U is 0.81 eV, and the vacancy leaves no level deep in it, and no free electrons or holes. Its filled levels lie in the valence band or near it, so any electrons that it frees lie that low, which doesn't rule out a deep donor.", "Taken as a simple anion's, the vacancy frees two electrons. A U can hold them on single atoms, so relaxations were started with them on chosen atoms, and with none chosen. In the lowest, no single atom with a U takes up much of them. Every start ended in that state. Other placements may be lower.", "The vacancy is set against the supercell relaxed without it, which lies 0.09 eV under the undistorted crystal. A learned potential (PET-OMat) gave DFT its first guesses. It also pushed the atoms around this vacancy to look for other minima, and the lowest that it reached in that way led DFT to a higher form. Also relaxed: O2 from a pushed guess, 0.17 eV higher (its largest move is Bi's 0.65 Å and its shortest new contact is Bi–O at 2.34 Å); O4, 0.20 eV higher (its largest move is O's 0.42 Å and its shortest new contact is Bi–O at 2.30 Å); O1, 0.27 eV higher (its largest move is O's 0.37 Å and its shortest new contact is Bi–O at 2.45 Å); O3 from its first guess, 0.36 eV higher; O3 from a pushed guess, 0.67 eV higher."]}, "run_times": {"this_property": ["The learned potential PET-OMat, relaxations of a supercell with a vacancy (79 atoms, 4 defect positions): 2.0 min on 16 vCPUs (AMD EPYC).", "r²SCAN+U relaxation in a fixed cell, 20 runs (16 k-points, spin-polarised): from 5.1 min (79 atoms, 7 steps) to 13 min (79 atoms, 9 steps) on 16 vCPUs (Intel Xeon), summing to 2.8 h.", "r²SCAN+U single point, 4 runs (spin-polarised): from 19 s (20 atoms, 64 k-points) to 7.8 min (80 atoms, 48 k-points) on 16 vCPUs, summing to 13 min.", "Together these used 48 vCPU-hours.", "Its runs, timed or not, include those on the perfect crystal, but not any shared ones behind its element's energy."]}}